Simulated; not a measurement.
{"formula": "SmPd2Al3", "space_group": "P6/mmm", "property": "relaxed structure and ground state", "method": {"name": "r²SCAN+rVV10", "program": "our DFT code", "in_general": "The crystal is relaxed with density functional theory in our DFT code, a plane-wave PAW code, using r²SCAN+rVV10, with spin. That is r²SCAN, a meta-GGA functional, with the nonlocal rVV10 term for dispersion forces. DFT starts from a learned potential's guess (PET-MAD or PET-OMat) where that lies near the starting structure, and from the starting structure too where the guess goes far. A few collinear magnetic orders are tried wherever a moment survives, and the relaxation keeps the starting symmetry unless such an order lowers it. All this is at 0 K, for perfectly ordered crystals, without zero-point energy, spin–orbit coupling or a Hubbard U.", "caveats": ["Holding 4f in the core leaves false steps in formation energy. Beyond La's own error against measurement, our sesquioxides in plain r²SCAN are bound too weakly by 0.4 eV for each Pr, 0.25 for Nd and 0.1 for Sm, and too strongly by up to 0.1 for Tb to Er and 0.2 for Tm.", "The steps are smaller in alloys. The energy above competing phases mostly cancels these steps. A frozen 4f shell overstates the lanthanides' contraction. In our r²SCAN tests against measured cells, insulators' volumes were typically 2% too large with Pr or Nd and 1 to 2% too small with Dy to Tm, against 0.5% too large with Y, La or Lu.", "Our PAW files hold the 4f electrons of Sm in the core, as those of a trivalent ion, so its 4f moments and levels are left out unless a method treats that shell by name."]}, "notes": ["Sm is calculated as trivalent, with its 4f electrons held in the core, so their moment and levels are left out. Its PAW file is pslibrary's, regenerated by Quantum ESPRESSO 7.5's atomic code with an added f projector that was set by agreement with VASP.", "Holding 4f in the core leaves false steps in formation energy. Beyond La's own error against measurement, our sesquioxides in plain r²SCAN are bound too weakly by 0.4 eV for each Pr, 0.25 for Nd and 0.1 for Sm, and too strongly by up to 0.1 for Tb to Er and 0.2 for Tm. Gd's and Lu's, with 4f in the valence, are 0.15 and 0.2 too weak on that scale. The steps are smaller in alloys. The energy above competing phases mostly cancels these steps. A frozen 4f shell overstates the lanthanides' contraction. In our r²SCAN tests against measured cells, insulators' volumes were typically 2% too large with Pr or Nd and 1 to 2% too small with Dy to Tm, against 0.5% too large with Y, La or Lu."], "values": {"volume_Å3_per_atom": 17.64, "density_g_per_cm3": 6.97, "band_gap_eV": 0.0, "magnetic_order_without_4f_moments": "none"}, "structure": {"cell": {"a": 5.391, "c": 4.206}, "sites": [["Sm", "1a", 0, 0, 0], ["Pd", "2c", "1/3", "2/3", 0], ["Al", "3g", 0.5, 0, 0.5]], "relaxed_in": "r²SCAN+rVV10", "starting_structure": "a measured one from the Crystallography Open Database", "before_relaxation": {"space_group": "P6/mmm", "cell": {"a": 5.413, "c": 4.2}, "sites": [["Sm", "1a", 0, 0, 0], ["Pd", "2c", "1/3", "2/3", 0], ["Al", "3g", 0.5, 0, 0.5]]}}, "measured": ["Measured at an unlisted temperature: a = 5.413 Å and c = 4.200 Å (Physik (Berlin) 186, 661, 1993; COD 1522065). The relaxed volume is 0.7% smaller."], "notes_on_the_results": {"notes": ["Relaxed SmPd₂Al₃: space group P6/mmm, 6 atoms in the primitive cell, 17.64 Å³ per atom, 6.97 g/cm³", "Neighbours: Sm has 6 Pd at 3.11 Å and 12 Al at 3.42 Å. Pd has 6 Al at 2.62 Å, 3 Sm at 3.11 Å and 3 Pd at 3.11 Å. Al has 4 Pd at 2.62 Å, 4 Al at 2.70 Å and 4 Sm at 3.42 Å [icosahedron].", "Formation energy: −0.896 eV per atom, from rhombohedral Sm (space group R-3m), fcc Pd (space group Fm-3m, ferromagnetic in r²SCAN+rVV10, unlike the real metal; the moments lower it by about 10 meV per atom) and fcc Al (space group Fm-3m).", "Magnetism: no moments. No lower state came from starting with parallel spins. Sm's 4f moment is left out, since its 4f electrons are held in the core.", "Band gap (r²SCAN+rVV10): none, so it is a metal. The density of states at the Fermi level, averaged over about 0.1 eV, is 0.40 per eV per atom."]}, "run_times": {"this_calculation": ["The learned potential PET-OMat, first guess at the structure, which DFT may not use (6 atoms): 8 s on 4 vCPUs (AMD EPYC).", "Our DFT code, r²SCAN+rVV10 single point, 5 runs (6 atoms): from 6 s (441 k-points, light settings) to 9 s (972 k-points) on 4 vCPUs (AMD EPYC), summing to 39 s.", "Our DFT code, r²SCAN+rVV10 relaxation (6 atoms, 441 k-points, 5 steps): 11 s on 4 vCPUs (AMD EPYC).", "Our DFT code, r²SCAN+rVV10 relaxation (6 atoms, 972 k-points, 4 steps): 7 s on 16 vCPUs (AMD EPYC).", "Our DFT code, r²SCAN+rVV10 single point with band energies (6 atoms, 640 k-points, bands at 171 k-points): 11 s on 4 vCPUs (AMD EPYC).", "Together these used 6.5 vCPU-minutes."]}}